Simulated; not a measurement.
{"formula": "Rb3InI4", "space_group": "Cmmm", "property": "effective masses", "method": {"name": "r²SCAN+rVV10 without spin–orbit coupling or phonons, as the bare bands' conductivity masses, averaged over each edge's carriers at 300 K", "program": "The DFT code and BoltzTraP2 26.3.1", "known_error": "We have no test on bands as narrow as its holes', whose masses depend strongly on the functional, and whose real carriers often hop as small polarons, while in our tests the electrons' masses of 12 semiconductors were 8% off HSE06's."}, "notes": ["A carrier's mass is the harmonic mean over directions.", "The distance to the next band is the least at one k-point, among the states within 0.1 eV of the edge.", "Spin–orbit coupling on its heavy atoms can change the masses markedly.", "Coordinates of k are in the reciprocal axes of the conventional cell.", "The remaining notes are on the crystal's structure and ground state.", "The gap of a halide in r²SCAN+rVV10 is typically 25 to 35% too narrow, by our tests."], "structure": {"cell": {"a": 10.195, "b": 14.412, "c": 5.097}, "sites": [["Rb", "2a", 0, 0, 0], ["Rb", "4f", 0.25, 0.25, 0.5], ["In", "2b", 0.5, 0, 0], ["I", "4h", 0.2593, 0, 0.5], ["I", "4i", 0, 0.2551, 0]], "relaxed_in": "r²SCAN+rVV10", "starting_structure": "a calculated one from the Alexandria database"}, "values": {"electron_mass_mₑ": 0.6, "electron_masses_by_direction_mₑ": {"along c": 0.33, "along a": 0.74, "along b": 1.8}, "electron_density_of_states_mass_mₑ": 1.1, "effective_density_of_conduction_states_at_300_K_per_cm3": 3e+19, "conduction_bottom_at": "zone-boundary point k = (0.5, 0.5, 0)", "distance_to_the_next_conduction_band_eV": 0.61, "hole_mass_mₑ": 4.2, "hole_masses_by_direction_mₑ": {"along c": 3.6, "along b": 4.0, "along a": 5.4}, "hole_density_of_states_mass_mₑ": 11, "effective_density_of_valence_states_at_300_K_per_cm3": 9.5e+20, "valence_top_at": "near k = (0, 0.09, 0.35)", "distance_to_the_next_valence_band_eV": 0.95}, "ground_state": {"method": "r²SCAN+rVV10", "program": "dft", "energy_above_hull_meV_per_atom": 24, "magnetic_order": "none"}, "run_times": {"this_property": ["r²SCAN+rVV10 single point with band energies, 2 runs (8 atoms, 32 k-points): 9 s (bands at 1 k-point) and 21 s (bands at 33 k-points) on 4 vCPUs (Intel Xeon).", "r²SCAN+rVV10 single point with band energies, 5 runs (8 atoms, 32 k-points): from 7 s (bands at 188 k-points) to 13 s (bands at 320 k-points) on 16 vCPUs (Intel Xeon), summing to 54 s.", "BoltzTraP2, band interpolation and Boltzmann transport (8 atoms, 2 bands, 525 irreducible k-points): 7 s on 4 vCPUs (AMD EPYC).", "Together these used 17 vCPU-minutes."]}}